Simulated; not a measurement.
{"formula": "In2WO4", "space_group": "P-3m1", "property": "lattice thermal conductivity", "of": {"temperature_K": 300}, "method": {"name": "harmonic phonons by finite displacements in r²SCAN+U", "program": "Our DFT code for the forces and phonopy 4.13 for the interpolation, with our own scripts for the force constants and sums", "known_error": "In our tests of r²SCAN, 11 of 136 crystals with a measured structure had an imaginary mode, and in 7 crystals whose lowest mode was at 20i to 73i cm⁻¹, VASP's lay within 9 cm⁻¹ of it."}, "notes": ["The values leave out spin–orbit coupling.", "The remaining notes are on the crystal's structure and ground state.", "In our tests on oxides, the gap in r²SCAN with a U missed measured ones by 0.5 eV on average, and was about as often too wide as too narrow."], "caution": "Some of these results are doubtful; see the notes after them.", "values": {"conductivity_W_per_m_K": null}, "structure": {"cell": {"a": 6.162, "c": 8.229}, "sites": [["In", "1a", 0, 0, 0], ["In", "1b", 0, 0, 0.5], ["In", "2d", "1/3", "2/3", 0.1839], ["W", "2d", "1/3", "2/3", 0.6731], ["O", "2d", "1/3", "2/3", 0.454], ["O", "6i", 0.1766, 0.8234, 0.7461]], "relaxed_in": "r²SCAN+U (U = 3 eV on W)", "starting_structure": "a guess, made by putting other elements into another crystal's structure, and relaxing or resizing it with learned potentials"}, "ground_state": {"method": "r²SCAN+U", "program": "our DFT code", "energy_above_hull_meV_per_atom": 228, "magnetic_order": "none"}, "notes_on_the_results": {"notes": ["No conductivity was calculated, since the Boltzmann equation needs every phonon to be real.", "There are imaginary modes at 4 of the 4 wavevectors that were calculated. The lowest calculated mode is 77i cm⁻¹ at Γ. It has 100% of its kinetic energy on O, and moves the atoms mostly perpendicular to c. O moves furthest. So the crystal would distort at 0 K, unless zero-point motion prevents it. Heat can make such a structure stable, which harmonic phonons can't show.", "The remaining notes are on the crystal's structure and ground state.", "The lowest calculated mixture of competing phases rests on the fitted energy of W, with which that metal's compounds are usually off by 0.1 eV for each of its atoms, and seldom by over 0.3. Alloys and other metal-rich compounds of W are left out in r²SCAN+U, and one of them might lower the mixture."]}, "run_times": {"this_property": ["Our DFT code, r²SCAN+U single point (14 atoms, 144 k-points): 18 s on 4 vCPUs (AMD EPYC).", "Our DFT code, r²SCAN+U single point, 48 runs: from 13 s (14 atoms, 144 k-points) to 49 s (28 atoms, 72 k-points) on 16 vCPUs (AMD EPYC), summing to 25 min.", "Our DFT code, r²SCAN+U DFPT permittivity and Born charges with their ground state (14 atoms, 72 k-points, further k-points of its own for the field's response): 21 s on 16 vCPUs (AMD EPYC).", "phonopy, phonon spectrum and thermal properties from given force constants (14 atoms): 3 s on 4 vCPUs (AMD EPYC).", "phonopy, phonon density of states from given force constants (14 atoms): 2 s on 4 vCPUs (AMD EPYC).", "Together these used 6.7 vCPU-hours."]}}